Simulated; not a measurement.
{"formula": "Nb2Se", "space_group": "P4/nmm", "property": "one free layer's structure and bands, and the energy to peel it off the crystal", "method": {"name": "r²SCAN+rVV10", "program": "dft", "known_error": "In our tests its exfoliation energies lay within the wide scatter of measurements for three crystals and 35% under the one measurement for a fourth, and of gapless layers only graphene has been compared, whose work function it put 0.3 eV too low."}, "notes": ["The layer's values leave out spin–orbit coupling.", "The shortest contact between the crystal's layers is Se–Se.", "The layer was relaxed with about 14 Å of vacuum between its images, keeping its symmetry, and wasn't tested for distortions or unstable vibrations. Its cell is converged to about 0.3% by its stress, with any steps made between relaxations in fixed cells.", "The space group and the ground state are the bulk crystal's, as are the sizes of the errors in the later notes, though their warnings about the method hold for the layer too."], "caution": "The crystal's structure or ground state is in some doubt; see the notes after the results.", "structure": {"free_layer": {"layer_group_in_its_standard_setting": "p4/nmm", "cell": {"a": 3.384, "b": 3.384, "gamma": 90.0}, "columns": ["element", "x", "y", "height_Å"], "atoms": [["Nb", 0.0, 0.0, -2.41], ["Nb", 0.5, 0.5, -0.756], ["Nb", 0.0, 0.0, 0.756], ["Nb", 0.5, 0.5, 2.41], ["Se", 0.5, 0.5, -3.594], ["Se", 0.0, 0.0, 3.594]], "relaxed_in": "r²SCAN+rVV10"}, "bulk_crystal": {"origin_choice": 2, "cell": {"a": 3.389, "c": 9.931}, "sites": [["Nb", "2c", 0.25, 0.25, 0.076], ["Nb", "2c", 0.25, 0.25, 0.7565], ["Se", "2c", 0.25, 0.25, 0.3606]], "relaxed_in": "r²SCAN+rVV10", "starting_structure": "a calculated one from the Alexandria database"}}, "values": {"exfoliation_energy_meV_per_Å2": 33.6, "exfoliation_energy_meV_per_atom": 64, "layer_band_gap_eV": 0.0, "layer_states_at_fermi_level_per_eV_per_atom": 0.73, "layer_work_function_eV": 4.03, "layer_magnetic_order": "none", "layer_thickness_between_outermost_nuclei_Å": 7.19, "layer_strain_when_freed_percent": -0.2, "layer_spacing_in_the_crystal_Å": 9.93, "shortest_contact_between_layers_Å": 3.66}, "ground_state": {"method": "r²SCAN+rVV10", "program": "dft", "energy_above_hull_meV_per_atom": 7, "magnetic_order": "none"}, "notes_on_the_results": {"notes": ["The remaining notes are on the crystal's structure and ground state.", "The crystal lies 7 meV per atom above another structure of this formula, a measured one (COD 2106860) in space group C2/m."]}, "run_times": {"this_property": ["r²SCAN+rVV10 single point, 5 runs (6 atoms): from 13 s (256 k-points, cell with vacuum) to 27 s (256 k-points, spin-polarised, cell with vacuum) on 4 vCPUs (AMD EPYC), summing to 87 s.", "r²SCAN+rVV10 single point (6 atoms, 1,792 k-points): 10 s on 16 vCPUs (AMD EPYC).", "r²SCAN+rVV10 relaxation in a fixed cell, 3 runs (6 atoms, 256 k-points, cell with vacuum, 4 steps): 7 to 9 s each on 16 vCPUs (AMD EPYC), summing to 24 s.", "r²SCAN+rVV10 single point with band energies (6 atoms, 256 k-points, bands at 120 k-points, cell with vacuum): 9 s on 16 vCPUs (AMD EPYC).", "Together these used 17 vCPU-minutes."]}}